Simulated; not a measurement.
{"title": "The residual resistivity of HfN (rock salt) with C on sites of N, 2.9 for each 100 of all its sites, which is 6% of its N sites", "composition, at.%": {"Hf": 50.0, "N": 47.1, "C": 2.9}, "the perfect crystal": "HfN (rock salt), Fm-3m (225)", "series": ["The residual resistivity of HfN (rock salt) with C on sites of N", "The residual resistivity of HfN (rock salt) with defects, about 3 for each 100 of all the crystal's sites", "The residual resistivity of nitrides with C on sites of N, about 3 for each 100 of all the crystal's sites"], "method": "The Kubo–Greenwood formula, summed by our own script on the levels and velocities of plane-wave PAW DFT in VASP 6.6.1, in r²SCAN, PBEsol and LDA, all on structures that PBEsol relaxed at 520 eV on 2×2×2 k-points. Each method has one self-consistent run on each cell, on 8 other inequivalent k-points, at 400 eV, with a Gaussian smearing of 0.1 eV and the PBE PAW datasets C, N and Hf_pv. The runs have no spin, and no moments were tried. A periodic cell conducts perfectly by itself, so each one's conductivity, as a mean over directions, was summed with an added scattering rate η of 0.1 to 0.5 eV (a Lorentzian's half width), and fitted to 1/(ρ + aη) + cη. The result is the cells' mean ρ, and the extrapolation is our own. The atoms are at rest, so it leaves out phonons, as well as grain boundaries, surfaces, spin–orbit coupling and localisation beyond the cell.", "structures found by": "Three supercells of different shapes each had 104 Hf and 104 N sites. In each, 6 random N atoms were replaced by C. Each cell was shaken and relaxed on the learned potential PET-MAD, and PBEsol then relaxed its atoms and its cell. The disorder is frozen in, and wasn't annealed. We didn't calculate whether the crystal would hold so much, or would hold it in this form, so a real film may instead have other defects, clusters or a second phase.", "our tests": "We compared about 680 of our results with about 3 defects for each 100 sites, in PBEsol, with the dilute limit by another method and program, which they needn't match exactly. In hosts with ample carriers, about 530 defects with no spin gave a median of 0.99 times that limit, with four fifths between 0.78 and 1.22 times, and all between 0.3 and 2.5. Another 70 weak scatterers, whose limit is under 5 µΩ·cm, gave 0.8 to 2.3 times, and 34 that were run with spin 0.2 to 1.9. In semimetals and other hosts with few carriers, 46 gave 0.1 to 3.3 times. That leaves out the cases that we call unresolved and ten whose guests lay in another place, and no larger amount was compared. The functionals share these errors, so their spread is no bound on them.", "lab check": "This method narrowly passed its lab check on crystals. r²SCAN (or PBEsol, for three with moments) was off by a factor of 1.32 on average, where our limit for passing is 1.35, against the measured residual resistivities of 21 crystals with 2 to 26% of vacancies or solutes. It gave 0.6 to 1.3 times the measured value, but 3.5 times for one nitride whose perfect crystal is unstable. It put in the right order all ten pairs that differ only in amount, and whose measured values differ by over 20%. None had interstitials or exchanged atoms, and none was of NiAl, TiN, Ru, Mo, Rh or Ir.", "doubts": ["Some of these results are doubtful; see the notes after them."], "results": {"r²SCAN": {"the residual resistivity, in µΩ·cm": 2.0, "the same from each cell alone, µΩ·cm": [2.0, 2.1, 1.9], "the same from η of 0.2 to 0.6 eV, µΩ·cm": 2.3, "the same for the perfect crystal, which should give zero, µΩ·cm": 0.1, "states at the Fermi level, per eV and atom": 0.31, "the perfect crystal's states there": 0.28}, "PBEsol": {"the residual resistivity, in µΩ·cm": 1.9, "the same from each cell alone, µΩ·cm": [1.8, 2.0, 1.8], "the same from η of 0.2 to 0.6 eV, µΩ·cm": 2.1, "the same for the perfect crystal, which should give zero, µΩ·cm": 0.1, "states at the Fermi level, per eV and atom": 0.32, "the perfect crystal's states there": 0.29}, "LDA": {"the residual resistivity, in µΩ·cm": 1.9, "the same from each cell alone, µΩ·cm": [1.8, 2.0, 1.7], "the same from η of 0.2 to 0.6 eV, µΩ·cm": 2.1, "the same for the perfect crystal, which should give zero, µΩ·cm": 0.1, "states at the Fermi level, per eV and atom": 0.32, "the perfect crystal's states there": 0.29}}, "the methods' range, as % of their mean": 5, "the resistivity over the number of defects for each 100 of all the sites, µΩ·cm": {"r²SCAN": 0.69, "PBEsol": 0.66, "LDA": 0.66}, "each element's rough share of the states at the Fermi level within the atoms' spheres, in r²SCAN, %": {"Hf": 82, "N": 17, "C": 1}, "the relaxed cells, in PBEsol": {"density, g/cm³": 14.0, "the perfect crystal's density, g/cm³": 14.1, "swelling over the perfect crystal with as many sites, % by volume (unsure by 0.5 points or more)": 0.5, "the largest principal strain of any cell against the perfect crystal, at equal volumes, % (unsure by up to 2 points)": 0.3, "rms move of the atoms from their sites, Å": 0.01, "shortest and typical distance from an atom of the first element to the nearest of the second, Å": {"C–C": [3.19, 4.78], "C–N": [3.17, 3.18], "C–Hf": [2.23, 2.23], "N–N": [3.14, 3.16], "N–Hf": [2.23, 2.24], "Hf–Hf": [3.15, 3.16]}}, "the first cell": {"vectors, Å": [[6.751, -9.002, 6.757], [-11.231, -6.73, 0.009], [4.509, -6.742, -11.257]], "atoms, Å": [["C", 0.02, -15.73, -4.49], ["C", -2.23, -11.23, -6.75], ["C", 2.26, -13.49, 0.0], ["C", 2.26, -4.49, -4.5], ["C", 4.5, -6.75, 0.0], ["C", 2.28, -17.99, -4.49], ["N", -2.24, -17.99, -4.49], ["N", -2.22, -8.97, -9.0], ["N", 6.76, -15.74, -2.25], ["N", 9.01, -13.5, -2.25], ["N", 0.02, -17.99, -2.22], ["N", 2.27, -11.24, -6.75], ["N", 4.51, -8.99, -6.76], ["N", -4.48, -13.49, -6.75], ["N", 2.27, -13.47, -4.5], ["N", 4.5, -11.24, -4.49], ["N", -4.49, -15.72, -4.49], ["N", 2.28, -15.74, -2.24], ["N", 4.52, -13.49, -2.25], ["N", 6.76, -11.24, -2.25], ["N", -2.24, -15.73, -2.23], ["N", -4.49, -8.98, -6.74], ["N", 4.52, -15.74, 0.0], ["N", 6.75, -13.49, -0.01], ["N", -2.23, -17.97, 0.0], ["N", 0.02, -8.97, -6.75], ["N", 2.26, -6.75, -6.77], ["N", -6.72, -11.23, -6.76], ["N", -2.23, -13.49, -4.48], ["N", 0.03, -11.23, -4.49], ["N", 2.25, -8.99, -4.49], ["N", 4.51, -6.75, -4.51], ["N", -4.48, -11.24, -4.48], ["N", 0.01, -13.48, -2.25], ["N", 2.26, -11.23, -2.26], ["N", 4.5, -9.0, -2.26], ["N", -4.47, -13.48, -2.25], ["N", 0.01, -15.74, 0.01], ["N", 4.52, -11.24, 0.0], ["N", -4.47, -15.74, 0.01], ["N", -4.49, -6.75, -4.48], ["N", 4.51, -13.49, 2.27], ["N", 6.74, -11.24, 2.26], ["N", -2.23, -15.72, 2.27], ["N", -2.23, -8.97, -4.48], ["N", 0.0, -6.74, -4.5], ["N", -6.72, -8.97, -4.49], ["N", -2.23, -11.24, -2.24], ["N", 0.01, -8.99, -2.25], ["N", 2.25, -6.75, -2.25], ["N", -6.72, -11.22, -2.24], ["N", -2.23, -13.48, 0.01], ["N", 0.01, -11.23, 0.0], ["N", 2.25, -8.99, 0.0], ["N", -4.48, -11.22, 0.0], ["N", 0.0, -13.48, 2.27], ["N", 2.26, -11.23, 2.27], ["N", 4.51, -9.01, 2.26], ["N", -4.48, -13.48, 2.27], ["N", -6.73, -6.73, -2.24], ["N", 2.26, -13.49, 4.51], ["N", 4.51, -11.25, 4.5], ["N", -4.48, -15.73, 4.51], ["N", -4.49, -8.98, -2.25], ["N", -2.24, -6.74, -2.25], ["N", 0.0, -4.49, -2.24], ["N", -8.98, -8.97, -2.23], ["N", -2.24, -8.99, 0.0], ["N", 0.0, -6.74, 0.0], ["N", 2.24, -4.49, 0.01], ["N", -6.73, -8.98, 0.01], ["N", -2.24, -11.23, 2.26], ["N", 0.01, -8.99, 2.26], ["N", 2.25, -6.75, 2.27], ["N", -6.73, -11.23, 2.28], ["N", -2.23, -13.49, 4.5], ["N", 0.02, -11.24, 4.5], ["N", 2.26, -9.0, 4.5], ["N", 4.5, -6.76, 4.51], ["N", 0.02, -17.99, -6.76], ["N", -6.73, -4.49, 0.0], ["N", 6.77, -17.99, -4.49], ["N", 9.02, -15.74, -4.5], ["N", 0.02, -20.25, -4.49], ["N", -4.5, -6.73, 0.01], ["N", -2.24, -4.49, 0.01], ["N", 0.01, -2.26, 0.0], ["N", -8.98, -6.74, 0.01], ["N", -4.49, -8.99, 2.25], ["N", -2.25, -6.74, 2.26], ["N", 0.01, -4.5, 2.26], ["N", -4.47, -15.73, -8.99], ["N", 2.28, -15.72, -6.77], ["N", 4.52, -13.49, -6.76], ["N", 6.77, -11.25, -6.75], ["N", -2.23, -15.74, -6.76], ["N", 4.53, -15.73, -4.49], ["N", 6.76, -13.49, -4.5], ["N", -2.22, -13.48, -9.01], ["N", 0.03, -11.23, -9.0], ["N", 2.27, -8.99, -9.0], ["N", 4.51, -6.75, -9.01], ["N", -4.49, -11.24, -9.0], ["N", 0.03, -13.48, -6.76], ["Hf", 6.76, -13.49, -6.74], ["Hf", 2.27, -20.22, -4.5], ["Hf", 4.51, -17.98, -4.5], ["Hf", 6.78, -15.74, -4.5], ["Hf", 9.01, -13.5, -4.5], ["Hf", 0.02, -13.48, -9.01], ["Hf", 2.27, -11.24, -9.0], ["Hf", 4.51, -8.99, -9.01], ["Hf", -2.23, -17.99, -6.73], ["Hf", 0.02, -15.74, -6.73], ["Hf", 2.27, -13.48, -6.75], ["Hf", 4.52, -11.24, -6.75], ["Hf", 0.03, -17.97, -4.49], ["Hf", 2.26, -15.74, -4.5], ["Hf", 4.52, -13.48, -4.51], ["Hf", 6.74, -11.24, -4.5], ["Hf", 0.02, -20.23, -2.25], ["Hf", 2.27, -17.99, -2.26], ["Hf", 4.52, -15.73, -2.24], ["Hf", 6.77, -13.49, -2.25], ["Hf", -4.47, -13.48, -9.0], ["Hf", -2.23, -11.23, -8.99], ["Hf", 0.02, -8.98, -9.0], ["Hf", 2.26, -6.74, -9.01], ["Hf", -4.48, -15.73, -6.74], ["Hf", -2.23, -13.47, -6.74], ["Hf", 0.0, -11.23, -6.75], ["Hf", 2.27, -9.0, -6.75], ["Hf", 4.5, -6.74, -6.76], ["Hf", -2.22, -15.74, -4.49], ["Hf", 0.02, -13.49, -4.51], ["Hf", 2.27, -11.23, -4.51], ["Hf", 4.5, -9.0, -4.51], ["Hf", -2.23, -17.98, -2.25], ["Hf", 0.02, -15.73, -2.26], ["Hf", 2.26, -13.48, -2.23], ["Hf", 4.51, -11.25, -2.24], ["Hf", 0.02, -17.99, 0.02], ["Hf", 2.27, -15.72, 0.02], ["Hf", 4.49, -13.49, 0.01], ["Hf", 6.76, -11.25, 0.01], ["Hf", -4.46, -11.24, -6.74], ["Hf", -2.24, -9.0, -6.74], ["Hf", 0.02, -6.73, -6.75], ["Hf", 2.26, -4.49, -6.74], ["Hf", -4.48, -13.48, -4.5], ["Hf", -2.22, -11.23, -4.51], ["Hf", 0.01, -8.98, -4.5], ["Hf", 2.26, -6.73, -4.51], ["Hf", -4.48, -15.73, -2.24], ["Hf", -2.23, -13.48, -2.24], ["Hf", 0.01, -11.23, -2.24], ["Hf", 2.26, -8.99, -2.25], ["Hf", 4.5, -6.74, -2.24], ["Hf", -2.23, -15.72, 0.02], ["Hf", 0.03, -13.49, 0.01], ["Hf", 2.26, -11.25, 0.01], ["Hf", 4.5, -8.98, 0.0], ["Hf", -2.23, -17.99, 2.26], ["Hf", 0.02, -15.73, 2.27], ["Hf", 2.25, -13.49, 2.24], ["Hf", 4.5, -11.25, 2.25], ["Hf", -6.75, -11.23, -4.5], ["Hf", -4.47, -8.99, -4.49], ["Hf", -2.25, -6.73, -4.5], ["Hf", 0.02, -4.49, -4.5], ["Hf", -4.47, -11.23, -2.24], ["Hf", -2.24, -8.99, -2.24], ["Hf", 0.0, -6.74, -2.25], ["Hf", 2.25, -4.5, -2.26], ["Hf", -4.5, -13.48, 0.01], ["Hf", -2.24, -11.24, 0.01], ["Hf", 0.01, -8.98, 0.0], ["Hf", 2.27, -6.74, 0.01], ["Hf", -4.48, -15.72, 2.26], ["Hf", -2.24, -13.47, 2.25], ["Hf", 0.01, -11.24, 2.25], ["Hf", 2.26, -8.99, 2.25], ["Hf", 4.5, -6.75, 2.24], ["Hf", -2.23, -15.73, 4.51], ["Hf", 0.01, -13.49, 4.51], ["Hf", 2.27, -11.24, 4.52], ["Hf", 4.5, -9.0, 4.51], ["Hf", -6.73, -8.97, -2.24], ["Hf", -4.49, -6.73, -2.24], ["Hf", -2.25, -4.49, -2.24], ["Hf", 0.0, -2.25, -2.25], ["Hf", -6.73, -11.24, 0.02], ["Hf", -4.49, -8.98, 0.0], ["Hf", -2.25, -6.74, 0.0], ["Hf", 0.0, -4.5, 0.01], ["Hf", -4.48, -11.23, 2.24], ["Hf", -2.24, -8.99, 2.24], ["Hf", 0.0, -6.75, 2.25], ["Hf", 2.25, -4.5, 2.26], ["Hf", -4.48, -13.49, 4.52], ["Hf", -2.24, -11.24, 4.52], ["Hf", 0.02, -8.99, 4.51], ["Hf", -8.98, -8.98, 0.02], ["Hf", -6.74, -6.73, 0.0], ["Hf", -4.48, -4.49, 0.01], ["Hf", -2.24, -2.25, 0.0], ["Hf", 0.0, -0.02, 0.0], ["Hf", -6.73, -8.98, 2.25]]}, "notes_on_the_results": {"doubts": ["Spin–orbit coupling, which these values lack, could matter for so weak a scatterer, as the cells have 5d atoms. We haven't sized it here, but in our other runs it raised some such defects' resistivities in other hosts by half or more."]}, "run_times": ["relaxations with the learned potential PET-MAD, and not DFT, 4 runs (208 atoms): 17 to 41 s each on 4 vCPUs (AMD EPYC, Intel Xeon).", "PBEsol relaxation, in VASP, 4 runs (208 atoms): 1,002 to 1,980 s each on 32 vCPUs (AMD EPYC, Intel Xeon).", "r²SCAN single point with optical matrix elements, in VASP, 6 runs (208 atoms): 1,180 to 2,897 s each on 32 vCPUs (AMD EPYC, Intel Xeon).", "PBEsol single point with optical matrix elements, in VASP, 6 runs (208 atoms): 1,221 to 2,370 s each on 32 vCPUs (AMD EPYC, Intel Xeon).", "LDA single point with optical matrix elements, in VASP, 6 runs (208 atoms): 1,149 to 2,212 s each on 32 vCPUs (AMD EPYC)."]}